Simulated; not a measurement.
{"formula": "LiBrO4·3H2O", "space_group": "P6_3mc", "property": "dielectric response", "method": {"name": "r²SCAN perturbation theory for the field, and r²SCAN+rVV10 finite displacements for the vibrations, at 0 K", "program": "dft"}, "notes": ["Harmonic stretches of bonds to H lie several per cent above the real ones.", "Any group that turns in the real crystal, and would add to the static permittivity, is held here in one orientation.", "The indices and the reflectance, at normal incidence, hold well below the gap and above the vibrations, and the polarisability is by Clausius and Mossotti's relation. A single permittivity is a mean over directions, and the single index and the reflectance follow from the mean electronic permittivity. The principal indices are listed lowest first, and the birefringence is their spread.", "Tensors have x along a and y in the plane of a and b, and a Born tensor is that of the atom at its site's listed position, with a row for each direction of the field. An element's sites are numbered in the structure's order.", "The listed frequencies are harmonic, at Γ and transverse, with each degenerate set given once. Stability away from Γ wasn't calculated.", "The static permittivity is for a cell that keeps its shape, so it leaves out any part from a piezoelectric strain.", "The remaining notes are on the crystal's structure and ground state.", "The gap in r²SCAN+rVV10 is typically 20 to 30% too narrow, by our tests."], "values": {"static_permittivity": 5.4, "electronic_permittivity": 2.46, "ionic_permittivity": 2.94, "refractive_index": 1.57, "principal_refractive_indices": [1.532, 1.585, 1.585], "birefringence": 0.052, "reflectance_below_the_gap": 0.049, "electronic_polarisability_Å3_per_formula_unit": 10.7, "static_permittivity_tensor": [[5.42, 0, 0], [0, 5.42, 0], [0, 0, 5.36]], "electronic_permittivity_tensor": [[2.51, 0, 0], [0, 2.51, 0], [0, 0, 2.35]], "born_charges_e": [{"site": "Li", "mean": 1.07, "tensor": [[1.07, 0, 0], [0, 1.07, 0], [0, 0, 1.08]]}, {"site": "H", "mean": 0.54, "tensor": [[0.83, -0.18, 0.07], [-0.05, 0.36, 0], [-0.05, -0.04, 0.44]]}, {"site": "Br", "mean": 3.19, "tensor": [[3.21, 0, 0], [0, 3.21, 0], [0, 0, 3.15]]}, {"site": "O1", "mean": -1.09, "tensor": [[-0.85, 0, 0], [0, -0.85, 0], [0, 0, -1.57]]}, {"site": "O2", "mean": -0.97, "tensor": [[-0.9, -0.16, 0], [-0.16, -1.08, 0], [0.05, -0.03, -0.94]]}, {"site": "O3", "mean": -1.17, "tensor": [[-1.55, 0.37, 0.19], [0.37, -1.13, -0.11], [0.18, -0.1, -0.82]]}], "infrared_active_frequencies_cm-1": [65, 124, 143, 160, 215, 309, 317, 334, 371, 394, 407, 493, 523, 604, 688, 816, 859, 886, 1627, 1655, 3629, 3660, 3676], "permittivity_that_each_adds": [0.07, 0.18, 0.33, 0.14, 0.47, 0.0, 0.18, 0.0, 0.0, 0.16, 0.32, 0.03, 0.56, 0.29, 0.0, 0.0, 0.11, 0.04, 0.02, 0.0, 0.01, 0.0, 0.03], "other_optical_frequencies_cm-1": [81, 84, 90, 99, 109, 163, 184, 192, 195, 234, 235, 282, 289, 344, 390, 408, 412, 422, 479, 484, 500, 548, 651, 703, 705, 814, 883, 903, 1631, 1700, 3619, 3638, 3670, 3671, 3681], "highest_polar_longitudinal_frequency_cm-1": 3714}, "structure": {"cell": {"a": 7.719, "c": 5.309}, "sites": [["Li", "2a", 0, 0, 0], ["H", "12d", 0.0652, 0.3301, 0.2463], ["Br", "2b", "1/3", "2/3", 0.7861], ["O", "2b", "1/3", "2/3", 0.0908], ["O", "6c", 0.1209, 0.8791, 0.2498], ["O", "6c", 0.4475, 0.5525, 0.6802]], "relaxed_in": "r²SCAN+rVV10", "starting_structure": "a measured one from the Crystallography Open Database"}, "ground_state": {"method": "r²SCAN+rVV10", "program": "dft", "energy_above_hull_meV_per_atom": 93, "magnetic_order": "none"}, "notes_on_the_results": {"notes": ["Of the 2.94 that the ions add to the mean permittivity, 0.56 comes from the vibration at 523 cm⁻¹ (kinetic energy 90% H), 0.47 from that at 215 cm⁻¹ (73% O and 23% H) and 0.33 from that at 143 cm⁻¹ (74% O and 11% Br). The lowest vibration that adds 0.1 or more is at 124 cm⁻¹ (94% O), and adds 0.18. The polar vibrations' mean frequency, weighted by what each adds and taken over inverse squares, is 235 cm⁻¹. That leaves out those under 124 cm⁻¹, which together add only 0.07.", "The lowest optical vibration's kinetic energy is 71% O and 17% Br, and the highest one's 93% H.", "The remaining notes are on the crystal's structure and ground state.", "Its volume ends 7% smaller than in the measured structure from which it began. The calculation leaves out thermal and zero-point expansion."], "on_the_method": {"known_error": "In our tests against measurements, in r²SCAN, electronic permittivities of main-group and closed-shell compounds were typically 4% too high (65 crystals), and static ones under 20 were 4% off (85, mostly measured at room temperature), but no tested crystal was molecular or hydrogen-bonded."}}, "run_times": {"this_property": ["r²SCAN+rVV10 finite-difference Γ-point phonons with their ground state (30 atoms, 45 k-points): 81 s on 16 vCPUs (AMD EPYC).", "r²SCAN DFPT permittivity and Born charges with their ground state (30 atoms, 45 k-points, further k-points of its own for the field's response): 15 s on 16 vCPUs (AMD EPYC).", "Together these used 26 vCPU-minutes."]}}